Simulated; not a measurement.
{"formula": "Rb2VCl4F", "space_group": "P4/mmm", "property": "magnetocrystalline anisotropy and orbital moments", "method": {"name": "r²SCAN with spin–orbit coupling, in the projected form, by second variation", "program": "dft", "known_error": "Our tests hardly cover such a crystal, and so don't give its error. r²SCAN has no unique form for spins that can tilt. On 60 random magnets with small cells, in the DFT code but with older PAW data and coarser k-meshes, the spin–orbit part in its multicollinear form, which we trust less, differed from the projected form's by a median of 21%, and had the other sign for 6. In the projected form, second variation came within 10% of self-consistent runs for 56 of the 58 of those that had both."}, "notes": ["Spin–orbit coupling is added to the collinear state by second variation. In r²SCAN the spin moments within atomic spheres are V ±1.53 μB. This calculation leaves out the U, so its moments and gap differ from the ground state's. Without spin–orbit coupling, and on a rough k-mesh, the gap is about 1.1 eV.", "The anisotropy is for 0 K, and includes the dipolar energy. We haven't tested the orbital moments against measurements.", "The remaining notes are on the crystal's structure and ground state.", "In our tests on five chlorides and bromides, the gap in r²SCAN with a U was up to 1.5 eV too narrow. We have tested no fluoride, whose gap may be several eV too narrow.", "r²SCAN+U+rVV10 can choose the wrong magnetic order, or give one to a crystal that really has none."], "caution": "Some of these results are doubtful; see the notes after them.", "structure": {"cell": {"a": 7.422, "c": 3.971}, "sites": [["Rb", "2e", 0, 0.5, 0.5], ["V", "1a", 0, 0, 0], ["Cl", "4j", 0.2276, 0.2276, 0], ["F", "1b", 0, 0, 0.5]], "relaxed_in": "r²SCAN+U+rVV10 (U = 1 eV on V)", "starting_structure": "a calculated one, made by putting other elements into a structure from the Materials Project or the Crystallography Open Database and relaxing it with the learned potential PET-OMat"}, "values": {"anisotropy_constant_MJ_per_m3": 0.048, "anisotropy_energy_meV_per_magnetic_atom": 0.065, "easy_axis": "a", "hard_axis": "b", "direction_is_clear_of_the_known_error": null, "orbital_moments_μB": {"spins along a": {"V": -0.038}, "spins along c": {"V": -0.032}}}, "ground_state": {"method": "r²SCAN+U+rVV10", "program": "dft", "energy_above_hull_meV_per_atom": 1, "magnetic_order": "antiferromagnetic"}, "notes_on_the_results": {"notes": ["In the calculated order, spins are opposed in all of the V–V pairs at 3.97 Å. The real crystal's pattern can be another.", "These values may be far off, even in sign, since it is an insulator whose V has 2 of one spin's d orbitals, and none of the other's, over 80% full.", "The easiest direction comes out as a. Spins along c cost 0.065 meV per magnetic atom more, and along b, the hardest, 0.182. The barrier between the first two is K = 0.048 MJ/m³. In our tests on insulators semilocal functionals have missed by as much as this K, so which direction is easiest is in some doubt. The order has less symmetry than the crystal, and these directions are for one of its domains.", "In meV per magnetic atom, the energy along c less that along a is made of +0.059 from spin–orbit coupling in second variation and +0.006 from the dipolar fields between the atoms (without a sample's shape). Half the change in each element's spin–orbit energy is Rb −0.002, V +0.042, Cl +0.030, F −0.011. That splits what two elements cause together equally between them, and would add up to the first part if second order were exact.", "Orbital moments are means over a site's atoms, projected on orthogonalised (Löwdin) atomic orbitals, in second variation, and positive where parallel to the atom's spin.", "The dipolar part is summed over the spin density of the run without spin–orbit coupling. It leaves out each atom's field on itself, taking an atom to be all the points that lie nearest to it. With touching spheres as the atoms, it would be +0.013 meV per magnetic atom, in place of +0.006.", "In its projected form, r²SCAN sees the spin density only along the direction that is being tested, so a tilt of the spins away from that direction has no exchange field.", "The finest k-mesh has 216 points, with a smearing of 0.05 eV. The directions are compared by their free energies at that smearing. The PAW data and the cutoff, of 627 eV, are the defaults of the DFT code."]}, "run_times": {"this_property": ["r²SCAN single point (16 atoms, 3×3×3 k-mesh, spin-polarised): 43 s on 4 vCPUs (Intel Xeon).", "NumPy and SciPy, dipolar sum over the spin density: 29 s on 4 vCPUs (Intel Xeon).", "r²SCAN single point with force-theorem magnetic anisotropy, continued from the converged state (16 atoms, 3×3×3 k-mesh, 6×6×6 k-mesh for the non-self-consistent bands, spin-polarised): 6.0 min on 4 vCPUs (Intel Xeon).", "Together these used 29 vCPU-minutes."]}}